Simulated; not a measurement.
{"formula": "Zr2SnC", "space_group": "P6_3/mmc", "property": "relaxed structure and ground state", "method": {"name": "r²SCAN+D3", "program": "dft", "in_general": "The crystal is relaxed with density functional theory in a plane-wave PAW code, using r²SCAN+D3, with spin. That is r²SCAN, a meta-GGA functional, with the D3(BJ) correction for dispersion forces. DFT starts from a learned potential's guess (PET-MAD or PET-OMat) where that lies near the starting structure, and from the starting structure too where the guess goes far. A few collinear magnetic orders are tried wherever a moment survives, and the relaxation keeps the starting symmetry unless such an order lowers it. All this is at 0 K, for perfectly ordered crystals, without zero-point energy, spin–orbit coupling or a Hubbard U. D3 adds an attraction between pairs of atoms, whose strength goes by their elements and their numbers of neighbours. It is used with Becke–Johnson damping and without its three-body term. D4 has one, but its pair terms differ too, since they depend on charges and have other fitted numbers. In the binding between layers, chains or molecules, that difference outweighed the triples in about half of 38 crystals that we compared. For some elements the pairs' strength can change abruptly with the number of neighbours, which put steps of up to 75 meV per atom in the energies of their measured crystals as we scaled the cells. Such steps turned up with Cr, Mn, Fe, Co, Ni, Ge, Mo, Tc, Ru, Pd, In, Sn, W, Re, Tl and Pb, though seldom with some of them.", "caveats": ["Grey tin, the reference for Sn, really lies about 0.02 eV per atom below white tin, the metal (Mehl et al., arXiv:2010.07168), and r²SCAN makes that 0.13. So a metal's formation energy can be about 0.1 eV too high for each Sn atom, as our fit to measured intermetallics also finds, with a wide scatter. That changes its energy above competing phases only as far as elemental Sn is one of those competing phases."]}, "notes": ["Grey tin, the reference for Sn, really lies about 0.02 eV per atom below white tin, the metal (Mehl et al., arXiv:2010.07168), and r²SCAN makes that 0.13. So a metal's formation energy can be about 0.1 eV too high for each Sn atom, as our fit to measured intermetallics also finds, with a wide scatter. That changes its energy above competing phases only as far as elemental Sn is one of those competing phases.", "The dispersion term of r²SCAN+D3 can change abruptly with an atom's number of neighbours. As we scaled measured crystals' cells, this put steps of up to 6 meV per atom in the energies of some with Sn. We didn't check this crystal or its elements' references for such a step. One could make its cell and energy wrong."], "values": {"volume_Å3_per_atom": 17.83, "density_g_per_cm3": 7.29, "formation_energy_eV_per_atom": -0.909, "band_gap_eV": 0.0, "magnetic_order": "none"}, "structure": {"cell": {"a": 3.358, "c": 14.603}, "sites": [["Zr", "4f", "1/3", "2/3", 0.5855], ["Sn", "2c", "1/3", "2/3", 0.25], ["C", "2a", 0, 0, 0]], "relaxed_in": "r²SCAN+D3", "starting_structure": "a calculated one from the Materials Project", "before_relaxation": {"space_group": "P6_3/mmc", "cell": {"a": 3.377, "c": 14.655}, "sites": [["Zr", "4f", "1/3", "2/3", 0.5849], ["Sn", "2c", "1/3", "2/3", 0.25], ["C", "2a", 0, 0, 0]]}}, "notes_on_the_results": {"notes": ["Relaxed Zr₂SnC: space group P6_3/mmc, 8 atoms in the primitive cell, 17.83 Å³ per atom, 7.29 g/cm³", "Neighbours: Zr has 3 C at 2.31 Å, 3 Sn at 3.09 Å and 9 Zr (3 at 3.16 and 6 at 3.36 Å). Sn has 6 Zr at 3.09 Å and 6 Sn at 3.36 Å [anticuboctahedron]. C has 6 Zr at 2.31 Å [CZr₆ octahedron, angles 87 to 93°].", "Formation energy: −0.909 eV per atom, from ω-Zr (space group P6/mmm; r²SCAN+D3 puts this form 16 meV per atom lower than hcp Zr), grey Sn (space group Fd-3m) and graphite (space group P6_3/mmc).", "Magnetism: no moments. No lower state came from starting with parallel spins.", "Band gap (r²SCAN+D3): none, so it is a metal. The density of states at the Fermi level, averaged over about 0.1 eV, is 0.40 per eV per atom."]}, "run_times": {"this_calculation": ["r²SCAN+D3 single point, 5 runs (8 atoms): from 8 s (363 k-points, light settings) to 16 s (900 k-points) on 4 vCPUs (Intel Xeon), summing to 59 s.", "r²SCAN+D3 relaxation (8 atoms, 363 k-points, 5 steps): 14 s on 4 vCPUs (Intel Xeon).", "r²SCAN+D3 relaxation (8 atoms, 900 k-points, 3 steps): 19 s on 16 vCPUs (Intel Xeon).", "r²SCAN+D3 single point with band energies (8 atoms, 432 k-points, bands at 150 k-points): 16 s on 4 vCPUs (Intel Xeon).", "s-dftd3, D3 dispersion energies at several volumes (8 atoms): 1 s on 4 vCPUs (AMD EPYC).", "Together these used 11 vCPU-minutes."]}}